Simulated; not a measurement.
{"material": "amorphous SiO₂/largely crystalline HfO₂ with an oxide layer of La, at 3.6×10¹⁴ cations/cm²", "family": "thinner and thicker dipole layers between amorphous silica and largely crystalline hafnia", "design": {"dopant": "La", "codopant": null, "share": 50, "cations": 4}, "added_cations_1e14_per_cm2": {"La": 3.63}, "method": "Learned potentials made this structure. NEP89 quenched the two films, and PET-MAD relaxed them, and then, with every mass set to 25 u, melted the middle of the stack at 5000 K, held it at 3200 K for 4.5 ps, cooled it to 1400 K in 9 ps and then to 100 K, and relaxed it. r²SCAN at 500 eV (PAW, Γ point, dipole correction) then relaxed it for up to 12 steps, towards 0.12 eV/Å. Atoms tagged 0 stayed where the potentials put them, and those tagged 2 moved as one body. The undoped stacks' and crystalline oxides' values were calculated beforehand in the DFT code, with the same PAW files. A threshold shift is the vacuum step of a blank, which is the same stack with a layer of HfO₂, less this stack's. The blank's layer has as many cations as this one. What HSE06 adds to the blank is taken from a blank with eight. No cell was tested for whether bonds still join the silica to the hafnia.", "check_against_measurements": "At this dose the method failed its check. With La, Al and Y, mean shifts from the blank were 0.165 V off, where predicting no shift gives 0.166, though the three came out in the measured order. From the stack with no layer, which wasn't the check's zero, they were 0.05 V off. The measured values were interpolated or scaled from other doses, and the other elements and quantities are unchecked at this one. Measured with La alone, in other stacks: −55 mV for each 10¹⁴/cm² (Suarez-Segovia et al., IEEE Electron Device Letters), and −0.35 V from a cap of unknown dose (Sato et al., VLSI Symposium 2008).", "limits": "There is no silicon channel, gate metal or fixed charge, and the layer was put at the interface by hand. The potentials have no explicit long-range electrostatics. PET-MAD's energies favour large dipoles more than r²SCAN's do, so it probably exaggerates differences between layers. The slab's free faces can set its gap. The melt's height is fixed by an assumed volume for each oxide, which the added thickness mostly repeats.", "note": "This is one small glass. Its step scatters from glass to glass by 0.6 to 1.2 V, depending on the layer, so only the mean of many is a prediction. A state's shares are as the DFT code divides it among the atoms, and another division would give other shares.", "zero_of_the_shifts": "The blank only adds HfO₂ to HfO₂, which should shift nothing, yet its vacuum step lies 0.21 ± 0.05 V from that of the stack with no layer, for an unknown cause. So the zero of these shifts is unsure by about that much, and those from the blank were mostly more negative than the measured ones.", "threshold_shift_of_all_cells_V": {"mean": -0.358, "standard_error": 0.069, "cells": 128, "mean_from_the_stack_with_no_layer": -0.145}, "r2SCAN": {"vacuum_step_hafnia_less_silica_eV": -1.157, "slab_gap_eV": 4.278, "highest_filled_state_shares": {"Si": 0.02, "O": 0.94, "Hf": 0.03, "La": 0.01}, "lowest_empty_state_shares": {"Si": 0.03, "O": 0.38, "Hf": 0.04, "La": 0.56}, "threshold_shift_V": -0.004, "largest_force_left_eV_per_angstrom": 0.272, "dopants": {"La": {"effective_coordination_number": 5.04, "oxygen_bond_angstrom": 2.462, "share_of_its_oxygens_on_Si": 0.61, "share_of_its_oxygens_on_Hf": 0.5}}, "Si_O_Si_bridges": 41, "oxygens_on_one_Si": 15, "O_O_bonds": 0}, "structure_from_the_learned_potentials": {"cell_angstrom": [10.5, 10.5, 28.0], "elements": "Si Si O O Si O O Si O Si Si Si O O O O Si Si O O O O Si O O O O O Si O Si O O O O O Si O Si O Si O O O O O O O O O Si O Si Si Si Si O Si O O O O O Si Si O O O O O O Si O Hf O Hf O O O O O O O O O Hf O Hf Hf O O O O O O Hf Hf O Hf Hf O O O O O O Hf Hf O Hf Hf Hf O O Hf O Hf O O Hf O Hf O O Hf Hf O Hf O O O O O O Hf O O O O Hf O Hf O O La O La O La O La O O O", "tags": "0110000100011010001011010101101001010110101110000001011100011110110101012221211111212112122112121111211222211121222122222222121122211122112211111111111111", "positions_angstrom": [[4.136, 7.156, 6.322], [5.738, 0.334, 17.794], [8.12, 4.74, 11.213], [8.192, 3.64, 8.64], [0.783, 10.255, 5.973], [3.46, 0.611, 9.006], [5.888, 6.121, 8.54], [4.319, 7.614, 11.973], [10.328, 5.417, 7.918], [1.398, 2.364, 6.467], [1.23, 7.497, 5.893], [8.397, 9.051, 13.588], [0.074, 6.844, 11.969], [1.045, 3.868, 6.043], [6.229, 3.157, 10.14], [9.166, 0.664, 8.839], [3.33, 0.616, 7.398], [4.938, 7.411, 8.937], [3.271, 0.455, 11.546], [4.761, 0.127, 6.859], [7.808, 2.744, 12.875], [9.93, 8.895, 14.05], [5.347, 4.935, 7.518], [1.966, 2.674, 12.525], [4.253, 4.158, 8.427], [8.762, 5.549, 14.002], [7.31, 9.97, 7.074], [1.454, 6.468, 9.784], [9.714, 8.088, 11.212], [4.71, 5.647, 6.202], [7.923, 3.517, 10.21], [0.608, 2.029, 7.848], [0.932, 1.259, 5.338], [1.094, 1.206, 10.224], [3.703, 7.352, 7.88], [4.335, 4.349, 11.456], [5.804, 9.42, 7.143], [5.658, 1.077, 12.81], [2.971, 3.939, 12.435], [8.168, 1.87, 6.693], [10.319, 1.702, 9.309], [9.794, 10.191, 6.57], [2.363, 9.062, 17.169], [6.74, 2.064, 15.088], [2.658, 7.7, 11.93], [0.265, 6.257, 5.449], [1.03, 7.616, 7.522], [5.348, 8.243, 6.075], [2.071, 10.156, 6.992], [5.714, 8.797, 8.646], [7.937, 3.423, 7.066], [3.304, 2.727, 10.152], [8.584, 0.428, 7.317], [2.72, 1.262, 10.254], [4.639, 3.635, 9.988], [1.589, 6.595, 11.387], [6.418, 3.913, 6.889], [10.377, 4.962, 6.356], [2.784, 7.264, 5.465], [0.125, 9.384, 11.34], [2.146, 1.997, 16.863], [8.319, 8.29, 12.085], [9.447, 2.632, 10.414], [0.256, 6.779, 8.687], [7.074, 1.501, 13.594], [5.04, 9.078, 12.009], [2.973, 2.084, 6.769], [9.619, 7.537, 9.619], [0.846, 8.879, 5.122], [1.886, 5.136, 12.017], [8.918, 4.305, 6.111], [4.498, 10.492, 12.56], [3.475, 0.26, 22.814], [10.094, 7.258, 21.35], [5.961, 2.008, 21.05], [8.861, 5.506, 18.577], [5.958, 5.507, 21.057], [4.47, 7.255, 19.107], [1.508, 10.3, 15.265], [7.649, 3.916, 17.822], [5.622, 4.769, 15.612], [4.836, 6.691, 13.18], [0.709, 9.006, 21.058], [5.163, 9.882, 16.497], [0.707, 5.509, 21.063], [2.927, 8.559, 18.973], [10.278, 5.376, 17.23], [2.182, 2.009, 22.442], [3.301, 9.013, 15.489], [8.723, 3.757, 22.819], [8.684, 2.013, 20.854], [4.781, 1.8, 17.261], [9.633, 0.285, 19.154], [3.437, 2.015, 20.858], [7.058, 1.391, 17.849], [10.094, 3.758, 21.347], [3.241, 2.042, 18.651], [3.621, 4.265, 13.86], [1.019, 3.711, 16.796], [8.791, 2.136, 18.644], [5.959, 9.007, 21.055], [10.028, 9.181, 17.094], [9.765, 3.78, 19.288], [3.435, 9.006, 20.861], [3.472, 3.758, 22.816], [8.681, 5.507, 20.862], [2.18, 5.507, 22.447], [6.492, 8.179, 16.46], [7.409, 8.357, 14.704], [8.835, 8.925, 18.628], [2.18, 9.006, 22.445], [0.912, 0.261, 17.171], [8.723, 0.26, 22.809], [8.722, 7.258, 22.82], [7.429, 9.006, 22.443], [4.721, 7.443, 15.961], [10.097, 0.258, 21.342], [6.282, 3.757, 22.868], [3.432, 5.507, 20.86], [7.431, 2.009, 22.439], [3.472, 7.257, 22.815], [4.847, 0.258, 21.344], [6.284, 0.26, 22.868], [1.032, 3.756, 22.874], [3.186, 5.385, 18.783], [7.429, 5.506, 22.445], [2.369, 7.32, 14.855], [6.18, 3.137, 16.66], [1.034, 0.259, 22.868], [1.032, 7.26, 22.878], [6.281, 7.258, 22.871], [0.68, 4.379, 14.935], [4.778, 0.222, 19.144], [3.602, 10.15, 13.844], [4.844, 3.758, 21.343], [8.683, 9.004, 20.86], [4.55, 3.801, 19.137], [6.922, 9.461, 18.039], [0.709, 2.01, 21.055], [4.844, 7.256, 21.344], [2.848, 5.091, 16.735], [3.797, 5.777, 15.122], [9.691, 7.248, 19.294], [1.902, 6.953, 18.986], [10.102, 4.084, 12.861], [2.052, 0.323, 18.879], [10.371, 6.867, 15.368], [8.016, 0.153, 13.527], [6.73, 5.028, 13.206], [7.854, 7.065, 17.458], [1.132, 0.016, 13.064], [4.63, 7.104, 10.47], [1.975, 3.74, 18.75], [10.123, 2.057, 17.125]]}, "structure_after_r2SCAN": {"cell_angstrom": [10.5, 10.5, 28.0], "elements": "Si Si O O Si O O Si O Si Si Si O O O O Si Si O O O O Si O O O O O Si O Si O O O O O Si O Si O Si O O O O O O O O O Si O Si Si Si Si O Si O O O O O Si Si O O O O O O Si O Hf O Hf O O O O O O O O O Hf O Hf Hf O O O O O O Hf Hf O Hf Hf O O O O O O Hf Hf O Hf Hf Hf O O Hf O Hf O O Hf O Hf O O Hf Hf O Hf O O O O O O Hf O O O O Hf O Hf O O La O La O La O La O O O", "tags": "0110000100011010001011010101101001010110101110000001011100011110110101012221211111212112122112121111211222211121222122222222121122211122112211111111111111", "positions_angstrom": [[4.136, 7.156, 6.322], [5.602, 0.136, 17.394], [8.042, 4.73, 11.192], [8.192, 3.64, 8.64], [0.783, 10.255, 5.973], [3.46, 0.611, 9.006], [5.888, 6.121, 8.54], [4.264, 7.617, 11.961], [10.328, 5.417, 7.918], [1.398, 2.364, 6.467], [1.23, 7.497, 5.893], [8.052, 8.999, 13.46], [0.02, 6.946, 11.963], [1.045, 3.868, 6.043], [6.211, 3.111, 10.105], [9.166, 0.664, 8.839], [3.33, 0.616, 7.398], [4.938, 7.411, 8.937], [3.122, 0.332, 11.482], [4.761, 0.127, 6.859], [7.725, 2.595, 12.657], [9.583, 8.972, 13.921], [5.347, 4.935, 7.518], [1.916, 2.677, 12.243], [4.253, 4.158, 8.427], [8.695, 5.439, 13.929], [7.31, 9.97, 7.074], [1.412, 6.419, 9.804], [9.618, 8.151, 11.168], [4.71, 5.647, 6.202], [7.881, 3.493, 10.209], [0.608, 2.029, 7.848], [0.932, 1.259, 5.338], [1.066, 1.193, 10.173], [3.703, 7.352, 7.88], [4.277, 4.438, 11.332], [5.804, 9.42, 7.143], [5.401, 1.197, 12.659], [2.941, 3.921, 12.29], [8.168, 1.87, 6.693], [10.304, 1.71, 9.29], [9.794, 10.191, 6.57], [2.056, 8.8, 16.875], [6.463, 2.333, 14.85], [2.62, 7.753, 11.846], [0.265, 6.257, 5.449], [1.03, 7.616, 7.522], [5.348, 8.243, 6.075], [2.071, 10.156, 6.992], [5.714, 8.797, 8.646], [7.937, 3.423, 7.066], [3.359, 2.672, 10.139], [8.584, 0.428, 7.317], [2.682, 1.25, 10.239], [4.647, 3.617, 9.952], [1.53, 6.633, 11.404], [6.418, 3.913, 6.889], [10.377, 4.962, 6.356], [2.784, 7.264, 5.465], [-0.025, 9.485, 11.296], [1.911, 1.71, 16.655], [8.145, 8.309, 11.921], [9.433, 2.633, 10.399], [0.256, 6.779, 8.687], [6.821, 1.528, 13.474], [4.963, 9.077, 12.154], [2.973, 2.084, 6.769], [9.613, 7.561, 9.585], [0.846, 8.879, 5.122], [1.86, 5.202, 12.104], [8.918, 4.305, 6.111], [4.326, 10.511, 12.547], [3.47, 0.002, 22.392], [10.09, 7.0, 20.929], [5.956, 1.75, 20.628], [8.81, 5.288, 18.194], [5.954, 5.249, 20.636], [4.633, 7.024, 18.698], [1.235, 10.052, 15.032], [7.542, 3.716, 17.625], [5.437, 4.867, 15.64], [4.696, 6.621, 13.145], [0.705, 8.748, 20.636], [4.914, 9.593, 16.246], [0.703, 5.25, 20.642], [3.146, 8.41, 18.482], [10.114, 5.184, 16.75], [2.177, 1.751, 22.02], [3.012, 8.857, 15.198], [8.719, 3.499, 22.397], [8.68, 1.755, 20.433], [4.59, 1.496, 16.878], [9.589, 0.022, 18.729], [3.432, 1.757, 20.436], [6.856, 1.251, 17.524], [10.09, 3.5, 20.926], [3.098, 1.75, 18.288], [3.662, 4.046, 13.72], [0.764, 3.439, 16.544], [8.643, 1.916, 18.262], [5.955, 8.749, 20.633], [9.82, 8.894, 16.736], [9.803, 3.516, 18.808], [3.431, 8.748, 20.44], [3.468, 3.499, 22.395], [8.677, 5.249, 20.44], [2.176, 5.248, 22.025], [6.195, 7.853, 16.285], [7.12, 8.12, 14.527], [8.671, 8.632, 18.277], [2.176, 8.748, 22.024], [0.705, -0.003, 16.984], [8.719, 0.002, 22.387], [8.717, 7.0, 22.399], [7.425, 8.748, 22.021], [4.298, 7.282, 15.932], [10.093, 0.0, 20.92], [6.278, 3.498, 22.446], [3.428, 5.249, 20.439], [7.427, 1.751, 22.017], [3.467, 6.999, 22.394], [4.843, 0.0, 20.922], [6.28, 0.002, 22.446], [1.028, 3.498, 22.452], [3.126, 5.171, 18.355], [7.425, 5.248, 22.024], [2.129, 7.143, 14.539], [5.856, 3.154, 16.682], [1.03, 0.001, 22.447], [1.027, 7.002, 22.456], [6.277, 7.0, 22.449], [0.472, 3.492, 14.647], [4.696, -0.08, 18.776], [3.411, 10.272, 13.829], [4.839, 3.499, 20.921], [8.679, 8.746, 20.438], [4.65, 3.604, 18.491], [6.814, 9.298, 17.611], [0.705, 1.752, 20.633], [4.84, 6.998, 20.923], [2.516, 4.847, 16.384], [3.59, 5.645, 14.904], [9.702, 7.008, 18.878], [2.054, 6.825, 18.65], [10.024, 4.033, 12.687], [2.006, 0.034, 18.6], [10.201, 7.066, 15.143], [7.522, 0.048, 13.538], [6.656, 4.834, 13.273], [7.685, 6.861, 17.281], [0.916, 0.26, 12.941], [4.658, 7.154, 10.475], [2.011, 3.51, 18.513], [9.895, 1.749, 16.752]]}, "run_times": ["melt and quench of 2 cells with the learned potential PET-MAD, 64 runs (154 atoms): 1,943 to 4,357 s each on 4 vCPUs (AMD EPYC, Intel Xeon).", "r²SCAN relaxation, 128 runs (154 atoms): 103 to 865 s each on 16 vCPUs (AMD EPYC, Intel Xeon).", "HSE06 single point, 4 runs (154 atoms): 361 to 417 s each on 16 vCPUs (AMD EPYC)."]}